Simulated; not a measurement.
{"formula": "BaY2CrN4", "space_group": "Cmcm", "property": "band gap", "method": {"name": "HSE06, without phonons or spin–orbit coupling", "program": "dft", "known_error": "In our tests on 44 magnetic insulators of 3d metals, HSE06 missed the measured gap, mostly an edge of absorption, by 0.7 eV on average, and was usually too wide."}, "notes": ["Whether the gap is direct is judged in the zone of the magnetic cell, which is twice as large as the crystal's primitive cell and folds its bands.", "HSE06 can open a false gap in a magnetic chalcogenide, pnictide or intermetallic compound of V, Cr, Fe, Co or Ni that is really a metal, or make a real gap far too wide: in one of our tests three times the measured one.", "The remaining notes are on the crystal's structure and ground state.", "r²SCAN can give a metal moments that are too large, or that the real one lacks, and can choose the wrong order."], "caution": "The crystal's structure or ground state is in some doubt; see the notes after the results.", "structure": {"cell": {"a": 3.456, "b": 12.15, "c": 11.724}, "sites": [["Ba", "4c", 0, 0.0896, 0.25], ["Y", "8f", 0, 0.3695, 0.0414], ["Cr", "4c", 0, 0.8217, 0.25], ["N", "4a", 0, 0, 0], ["N", "4c", 0, 0.3954, 0.25], ["N", "8f", 0, 0.256, 0.62]], "relaxed_in": "r²SCAN", "starting_structure": "a calculated one from the Alexandria database"}, "values": {"band_gap_eV": 0.8, "gap_type": "indirect", "least_direct_gap_eV": 0.87}, "ground_state": {"method": "r²SCAN", "program": "dft", "energy_above_hull_meV_per_atom": 94, "band_gap_eV": 0.0, "magnetic_order": "antiferromagnetic"}, "notes_on_the_results": {"notes": ["The structure was relaxed as a metal's, since r²SCAN leaves it no gap.", "The remaining notes are on the crystal's structure and ground state.", "The ground state's bands, in r²SCAN, touch or overlap only slightly, and that functional can close a real gap."]}, "run_times": {"this_property": ["HSE06 single point with band energies, 3 runs (32 atoms, 32 k-points, spin-polarised): from 1.9 min (bands at 4 k-points) to 3.0 min (bands at 5 k-points) on 32 vCPUs (Intel Xeon), summing to 7.3 min.", "PBEsol+U single point, 6 runs (32 atoms, 6 k-points, spin-polarised): 17 to 23 s each on 4 vCPUs (Intel Xeon), summing to 2.0 min.", "PBEsol+U search for the lowest filling of the orbitals (32 atoms, 6 k-points, spin-polarised, light settings): 5.5 min on 4 vCPUs (Intel Xeon).", "Together these used 4.4 vCPU-hours."]}}